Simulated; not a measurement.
{"material": "amorphous La₆₅Si₃₅ oxynitride with 12% N", "family": "silicate, aluminate and oxynitride glasses", "design": {"Al": 0, "Mg": 0, "Sr": 0, "La": 65, "Y": 0, "Sc": 0, "Ta": 0, "Ti": 0, "nitrogen": 12}, "nominal_atomic_percent": {"La": 25.19, "Si": 13.56, "O": 53.89, "N": 7.35}, "method": "A learned potential (a NEP fitted to r²SCAN) cooled 16 melts of about 400 atoms from 3586 K at 7 K/ps in LAMMPS. Anions were kept from pairing in the melts, and any percentage of N in the name is of the anions. The densities and neighbours are the potential's, at 300 K, over the 16 that stayed amorphous. The mean coordination counts the anions around a cation, which lie within 3.2 Å of La and 2.1 Å of Si, or 0.1 Å more for nitrogen. The neighbours are counted in the same way. The rest are means over small cells, which the potential quenched faster. r²SCAN in the DFT code relaxed the atoms without spin, in a cell whose volume the potential had set, and HSE06 was run on the result. A gap lies between a cell's highest filled and lowest empty levels at Γ, so tail and defect states count. The formation energy is from the elements' crystals and O₂ and N₂ molecules, with no correction. The quench is many orders of magnitude faster than any real melt's, and the glass has no hydrogen or pores, so a deposited film may be denser or lighter. This composition may crystallise, unmix or lose nitrogen when it is really melted.", "check_against_measurements": {"summary": "This method's density was compared with 56 measurements on bulk silicate, aluminate and oxynitride glasses, of which 23 were new after the potential's last refit. It was 4% low on average and 11% low at worst, in the only glass with Ta, and a change between two glasses was off by 3.7% (root mean square). Only one glass had Ti, and every one with nitrogen also had Mg, Sr, Sc, Y or La. The number density is the same quantity over the known mean mass, so it has the same errors. No deposited film was compared, and nor was any gap, formation energy or coordination number.", "properties": {"density": {"bar": "met", "least_change_taken_as_resolved": "8%"}, "number density": {"bar": "met", "least_change_taken_as_resolved": "8%"}}}, "density_g_per_cm3": {"mean": 5.261, "standard_error": 0.011}, "atoms_per_nm3": {"mean": 65.367, "standard_error": 0.114}, "mean_coordination": {"mean": 6.021, "standard_error": 0.014}, "formation_energy_ev_per_atom": {"mean": -3.208, "standard_error": 0.003}, "r2scan_gap_ev": {"mean": 3.655, "standard_error": 0.082}, "hse06_gap_ev": {"mean": 4.619, "standard_error": 0.101}, "each_glass_density_g_per_cm3": [5.288, 5.261, 5.287, 5.225, 5.282, 5.187, 5.176, 5.282, 5.242, 5.245, 5.306, 5.321, 5.238, 5.239, 5.246, 5.349], "neighbours": {"La": {"O": {"number": 6.377, "distance_angstrom": 2.56}, "N": {"number": 0.73, "distance_angstrom": 2.698}}, "Si": {"O": {"number": 3.065, "distance_angstrom": 1.65}, "N": {"number": 0.935, "distance_angstrom": 1.708}}}, "small_cells": {"asked": 6, "relaxed": 6, "with_hse06": 6, "whose_relaxation_ended_early": 0, "with_crystalline_order": 0}, "run_times": ["a learned potential's quench at 7 K/ps in LAMMPS, 4 melts to a run, 4 runs (400 atoms): 2,593 to 2,724 s each on 4 vCPUs (AMD EPYC).", "a learned potential's quench of 6 small cells in LAMMPS (80 atoms): 205 s on 4 vCPUs (AMD EPYC).", "r²SCAN relaxation, 6 runs (80 atoms): 35 to 136 s each on 16 vCPUs (AMD EPYC, Intel Xeon).", "r²SCAN single point, 6 runs (80 atoms): 7 to 15 s each on 16 vCPUs (AMD EPYC, Intel Xeon).", "HSE06 single point, 6 runs (80 atoms): 22 to 26 s each on 16 vCPUs (AMD EPYC, Intel Xeon)."]}